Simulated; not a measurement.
{"formula": "WO2F2", "space_group": "Cmcm", "property": "lattice thermal conductivity", "of": {"temperature_K": 300}, "method": {"name": "the phonons' Boltzmann equation with three-phonon, four-phonon and isotope scattering, and wave-like tunnelling between branches, on forces from r²SCAN+rVV10", "program": "The DFT code, phono3py 4.13 and FourPhonon 1.3, with our own scripts for the force constants", "known_error": "In our test of r²SCAN+rVV10 near 300 K on 14 crystals of layers or chains, and none of molecules, it was typically a factor of 1.4 from the measured value, and mostly too high."}, "notes": ["The crystal is taken as perfectly ordered, and any mixing of its elements on one kind of site, as in a solid solution, would usually lower the conductivity, and greatly if their masses differ widely.", "The conductivity is a mean over directions, for the perfect lattice as it is at 0 K, whether or not that survives to this temperature.", "The force constants were fitted to the forces in 128 randomly displaced supercells, with Born charges found by perturbation theory with r²SCAN.", "Across weak bonds the value is the least sure: in three layered crystals, other random supercells moved it by 11 to 24%, and the ratio of the best direction to the worst by up to 37%.", "The strongest bonds set the cubic forces' share, which says little of a loosely held atom.", "The carriers' medians are weighted by the heat that each mode carries, and that of the free path needn't be the product of the other two. These medians follow whichever modes still carry the heat, so more scattering can raise them.", "The carriers' speed along a direction is only its part that way, and the figures that name no direction are of the mean.", "Branches are counted from the lowest at each wavevector.", "The phonons' mesh has 810 wavevectors, and a listed mode's share of the heat is that of all its equivalent wavevectors together. The modes nearest Γ also stand for the longer waves that the mesh misses, so their shares, and those of the lowest frequencies, depend on the mesh. The four-phonon rates are sampled at random, so the lifetime and share of a mode that is scattered mostly that way can be far off.", "Tunnelling between branches is in the conductivity, and is left out of the shares of the heat and of the medians.", "Wavevectors q are in the reciprocal axes of the conventional cell.", "The values leave out spin–orbit coupling.", "The remaining notes are on the crystal's structure and ground state.", "In a wide-gap oxide of Ti, V, Nb, Ta, Mo or W, the gap in r²SCAN+rVV10 is typically 0 to 15% below the measured edge of absorption, by our tests.", "With spin–orbit coupling a gap in r²SCAN+rVV10 is usually too narrow, so it needn't be nearer the real one than the gap without."], "caution": "Some of these results are doubtful; see the notes after them.", "structure": {"cell": {"a": 5.44, "b": 5.481, "c": 8.343}, "sites": [["W", "4c", 0, 0.1834, 0.25], ["O", "8g", 0.2485, 0.9797, 0.25], ["F", "8f", 0, 0.2532, 0.0323]], "relaxed_in": "r²SCAN+rVV10", "starting_structure": "a calculated one from the Materials Project"}, "values": {"conductivity_W_per_m_K": 6.8, "conductivity_by_axis_W_per_m_K": {"a": 9.7, "b": 9.2, "c": 1.7}, "isotopically_pure_conductivity_W_per_m_K": 6.9, "conductivity_in_100_nm_grains_W_per_m_K": 5.9, "conductivity_by_axis_within_one_100_nm_grain_W_per_m_K": {"a": 8.3, "b": 8.1, "c": 1.3}, "frequency_below_which_heat_is_carried_in_100_nm_grains_cm-1": {"50%": 109, "90%": 376}, "percent_of_heat_by_the_lowest_three_branches_in_100_nm_grains": 33, "lattice_thermal_diffusivity_mm2_per_s": 2.7, "isochoric_heat_capacity_MJ_per_m3_K": 2.49, "heat_carriers": {"median_free_path_nm": 8.4, "median_speed_km_per_s": 2.8, "median_lifetime_ps": 2.5, "percent_of_heat_capacity_that_carries_half_the_heat": 7.1}, "heat_carriers_along_the_best_direction": {"median_speed_km_per_s": 2.5, "median_lifetime_ps": 2.6, "percent_of_heat_capacity_that_carries_half_the_heat": 3.5}, "heat_carriers_along_the_worst_direction": {"median_speed_km_per_s": 1.1, "median_lifetime_ps": 6.5, "percent_of_heat_capacity_that_carries_half_the_heat": 0.99}, "frequency_below_which_heat_is_carried_cm-1": {"50%": 97, "90%": 366}, "percent_of_heat_by_frequency_cm-1": {"0 to 100": 51, "100 to 200": 26, "200 to 300": 7, "300 to 400": 8, "400 to 500": 1, "500 to 600": 0, "600 to 700": 1, "700 to 800": 1, "over 800": 5}, "percent_of_heat_by_branch": {"1": 10, "2": 12, "3": 17, "4": 8, "5": 13, "6": 10, "7 to 30": 31}, "modes_that_carry_the_most_heat": [{"branch": 3, "at": "q = (1/9, 0, 0)", "equivalent_wavevectors": 2, "frequency_cm-1": 38, "speed_km_per_s": 5.4, "lifetime_ps": 20, "percent_of_heat": 1.3}, {"branch": 2, "at": "q = (1/9, 1/9, 0)", "equivalent_wavevectors": 4, "frequency_cm-1": 25, "speed_km_per_s": 2.5, "lifetime_ps": 51, "percent_of_heat": 1.3}, {"branch": 3, "at": "q = (1/9, 0, 1/5)", "equivalent_wavevectors": 4, "frequency_cm-1": 41, "speed_km_per_s": 4.8, "lifetime_ps": 12, "percent_of_heat": 1.1}, {"branch": 3, "at": "q = (0, 1/9, 1/5)", "equivalent_wavevectors": 4, "frequency_cm-1": 40, "speed_km_per_s": 4.7, "lifetime_ps": 12, "percent_of_heat": 1.1}, {"branch": 3, "at": "q = (0, 1/9, 0)", "equivalent_wavevectors": 2, "frequency_cm-1": 36, "speed_km_per_s": 5.5, "lifetime_ps": 16, "percent_of_heat": 1.1}, {"branch": 2, "at": "q = (1/9, 1/9, 1/5)", "equivalent_wavevectors": 8, "frequency_cm-1": 30, "speed_km_per_s": 2.4, "lifetime_ps": 24, "percent_of_heat": 1.0}, {"branch": 3, "at": "q = (1/9, 1/9, 0)", "equivalent_wavevectors": 4, "frequency_cm-1": 57, "speed_km_per_s": 6.5, "lifetime_ps": 5.6, "percent_of_heat": 0.9}, {"branch": 5, "at": "q = (1/9, 1/9, 2/5)", "equivalent_wavevectors": 8, "frequency_cm-1": 67, "speed_km_per_s": 5.3, "lifetime_ps": 5.1, "percent_of_heat": 0.9}], "heat_capacity_weighted_anharmonic_linewidth_percent_of_frequency": 2.1, "cubic_forces_at_classical_thermal_displacements_percent_of_harmonic": 14, "four_phonon_percent_of_heat_carrying_phonons_scattering": 15, "tunnelling_percent_of_conductivity": 4}, "ground_state": {"method": "r²SCAN+rVV10", "program": "dft", "energy_above_hull_meV_per_atom": 0, "magnetic_order": "none"}, "notes_on_the_results": {"notes": ["The conductivity would be 22% higher without four-phonon scattering, and 3% lower in the relaxation-time approximation.", "Our own correction for the longest sound waves, which phono3py's mesh samples poorly, gives 5% of the conductivity.", "The grains' walls are taken to scatter every phonon. The conductivity in grains includes 0.27 W/(m K) of tunnelling, which was calculated again with the walls' scattering added to the modes' widths. The values by axis within one grain include tunnelling.", "Tunnelling isn't calculated again for the mean values without four-phonon scattering and with one isotope of each element, but is held at 0.27 W/(m K).", "By the fitted force constants, the lowest optical mode at Γ is 53 cm⁻¹, moving the atoms mostly along b, with 81% of its kinetic energy on W and 13% on O; and the lowest mode of the waves that double the cell, at q = (0, 0, 1/2), is 37 cm⁻¹, moving the atoms mostly along b, with 75% of its kinetic energy on W, 13% on O and 13% on F. Under 40 cm⁻¹ the fit can be off by tens of cm⁻¹, and can hide a weak instability. A mode can be low because its atoms are heavy, so these shares needn't show which atom is held most loosely.", "A separate calculation of its harmonic spectrum, by frozen waves, found no imaginary mode at its own wavevectors."]}, "run_times": {"this_property": ["Drawing of randomly displaced supercells: 2 s on 4 vCPUs (AMD EPYC).", "r²SCAN+rVV10 single point, 56 runs: from 12 s (30 atoms, 12 k-points) to 21 s (30 atoms, 16 k-points) on 4 vCPUs (AMD EPYC), summing to 15 min.", "r²SCAN+rVV10 single point, 76 runs: from 6 s to 13 s (both of those: 50 atoms, 8 k-points) on 16 vCPUs (AMD EPYC), summing to 11 min.", "r²SCAN DFPT permittivity and Born charges with their ground state (10 atoms, 72 k-points, further k-points of its own for the field's response): 16 s on 16 vCPUs (AMD EPYC).", "phono3py and FourPhonon, phonon Boltzmann transport with three-phonon scattering and randomly sampled four-phonon processes, after a fit of force constants to given forces (10 atoms, 810 three-phonon q-points): 2.6 min on 16 vCPUs (AMD EPYC).", "Together these used 4.8 vCPU-hours."]}}